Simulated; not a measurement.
{"material": "LiIrGa2", "structure_type": "space group Fm-3m", "space_group": "Fm-3m (225)", "method": "Plane-wave PAW DFT, on a perfect, fully ordered crystal. r²SCAN, PBEsol and RPBE each relaxed it at 0 K within its space group, and searched its primitive cell for a lower electronic or magnetic state. Each keeps its own lattice. The main method is r²SCAN, whose lattice and moments any further method takes, with no such search. Spin–orbit coupling is left out unless it's named. The linearised Boltzmann equation was solved with harmonic phonons and their couplings from density-functional perturbation theory. It leaves out thermal expansion, anharmonicity, defects, and scattering by other electrons or by spins. A mean resistivity is that of the mean conductivity. A mean free path is the Fermi surface's ρλ over the resistivity, unless it's weighted by the current.", "lab_check": "This method missed its lab check. At room temperature the main method differed from the measured phonon-limited resistivities of 10 compounds by a factor of 1.6 on average (7 too low). Studies of one compound can differ by 70%. It differed from 16 less certain values, most of which include defects' resistance, by a factor of 1.9 on average (15 too low).", "conventional_cell_by_method": {"r²SCAN": {"a_A": 6.028}, "PBEsol": {"a_A": 6.0137}, "RPBE": {"a_A": 6.1426}}, "primitive_cell_in_r²SCAN": {"vectors_A": [[0.0, 3.014, 3.014], [3.014, 0.0, 3.014], [3.014, 3.014, 0.0]], "fractional_sites": [["Li", 0.0, 0.0, 0.0], ["Ir", 0.5, 0.5, 0.5], ["Ga", 0.25, 0.25, 0.25], ["Ga", 0.75, 0.75, 0.75]]}, "by_method": {"r²SCAN": {"resistivity_uohm_cm": {"295 K": 17.5, "373 K": 22.3, "673 K": 40.6}, "at_295_K": {"mean_free_path_nm": 4.72, "current_weighted_mean_free_path_nm": 5.37}, "on_the_0_K_Fermi_surface": {"electron_phonon_coupling": 0.877, "transport_coupling": 0.867, "log_mean_phonon_meV": 8.9, "squared_plasma_energy_eV2": 56.8}}, "PBEsol": {"resistivity_uohm_cm": {"295 K": 16.7, "373 K": 21.3, "673 K": 38.8}, "at_295_K": {"mean_free_path_nm": 4.84, "current_weighted_mean_free_path_nm": 5.4}, "on_the_0_K_Fermi_surface": {"electron_phonon_coupling": 0.804, "transport_coupling": 0.8, "log_mean_phonon_meV": 9.12, "squared_plasma_energy_eV2": 55.1}}, "RPBE": {"resistivity_uohm_cm": {"295 K": 20.0, "373 K": 25.5, "673 K": 46.3}, "at_295_K": {"mean_free_path_nm": 4.15, "current_weighted_mean_free_path_nm": 4.6}, "on_the_0_K_Fermi_surface": {"electron_phonon_coupling": 0.884, "transport_coupling": 0.883, "log_mean_phonon_meV": 8.56, "squared_plasma_energy_eV2": 50.9}}, "r²SCAN with spin–orbit coupling": {"resistivity_uohm_cm": {"295 K": 19.5, "373 K": 24.8, "673 K": 45.1}, "at_295_K": {"mean_free_path_nm": 4.45, "current_weighted_mean_free_path_nm": 4.97}, "on_the_0_K_Fermi_surface": {"electron_phonon_coupling": 0.873, "transport_coupling": 0.861, "log_mean_phonon_meV": 9.11, "squared_plasma_energy_eV2": 50.8}}}, "mean_resistivity_at_295_K": {"range_across_methods_as_percent_of_their_mean": 18.0, "over_copper's_in_the_same_functional": {"r²SCAN": 10.6, "PBEsol": 10.3, "RPBE": 10.7, "r²SCAN with spin–orbit coupling": 11.8}}, "convergence_in_r²SCAN_at_295_K": {"meshes": {"electrons": [16, 16, 16], "phonons": [4, 4, 4], "scattering": [16, 16, 16]}, "compared_with": "only a scattering mesh of half the divisions", "largest_change_of_the_resistivity_along_an_axis_percent": -0.6}, "run_times": ["r²SCAN relaxation of the crystal, with a search for lower electronic states, in the DFT code (4 atoms): 26 s on 32 vCPUs (Intel Xeon).", "PBEsol relaxation of the crystal, with a search for lower electronic states, in the DFT code (4 atoms): 19 s on 32 vCPUs (AMD EPYC).", "RPBE relaxation of the crystal, with a search for lower electronic states, in the DFT code (4 atoms): 54 s on 32 vCPUs (AMD EPYC).", "r²SCAN phonons and phonon-limited resistivity, in the DFT code, 2 runs (4 atoms): 42 to 48 s each on one H100.", "PBEsol phonons and phonon-limited resistivity, in the DFT code, 2 runs (4 atoms): 45 to 59 s each on one H100.", "RPBE phonons and phonon-limited resistivity, in the DFT code, 2 runs (4 atoms): 42 to 46 s each on one H100.", "r²SCAN with spin–orbit coupling phonons and phonon-limited resistivity, in the DFT code, 2 runs (4 atoms): 92 to 115 s each on one H100."]}